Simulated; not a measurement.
{"material": "amorphous Si₇₁Na₁₉Al₁₀ oxide", "family": "silicate glasses and oxynitrides", "design": {"base": "Si", "second": "Na", "second_percent": 19, "third": "Al", "third_percent": 10, "fourth": null, "fourth_percent": 0, "nitrogen": 0}, "nominal_atomic_percent": {"Al": 3.75, "Na": 7.13, "O": 62.48, "Si": 26.64}, "method": "One cell of this glass, which learned potentials quenched from the melt and DFT then relaxed. One cell's values scatter about the glass's. Springs kept the hot anions from pairing. So fast a quench leaves more disorder than a real glass has, and the composition may really crystallise or unmix. VASP then calculated the cells in r²SCAN+rVV10 at one k-point, without spin. A learned potential proposes how the ions follow a strain or a field, and directions in which it slides are pinned. That can leave one cell's modulus a fifth too high. The moduli are Voigt's averages, an upper bound. Neighbours are counted within 1.32 times the cation's usual distance to its three nearest anions, and their means are over the cations. The mean bond length averages each kind of bond's median. The formation energy is from the elements' crystals and molecules, with no correction. The electrons' responses are plain r²SCAN's. The spectrum is of independent electrons on a finer mesh, with the empty bands raised by HSE06's shift. Tauc's line is fitted where α is 30,000 to 200,000 per cm, and no gap is given where it ends well below the cells' lowest transitions. The index is at 633 nm, from ε∞ in a finite field, with that spectrum's dispersion.", "check_against_measurements": {"summary": "Against measurements on dense films and bulk glasses of oxides and oxynitrides, this method's mean error, and its root-mean-square error in a change, were: density 1% low and 5% (45 cases); Young's modulus 18% low and 21% (29 cases); index 1% high and 3% (34 cases); dielectric constant κ 3% low and 37% (76 cases); Tauc gap 13% low and 23% (31 cases, and 1 with no value). Over amorphous materials of all sorts, they were 1% high and 2% for 50 bond lengths, and 1% high and 13% for 53 coordination numbers. No formation energy or thermal conductivity was compared.", "properties": {"density": {"bar": "met", "least_change_taken_as_resolved": "12%"}, "Young's modulus": {"bar": "missed, with an error in a change of 21% (23% among films), against a bar of 11% and 64% for predicting no change", "least_change_taken_as_resolved": "26%"}, "refractive index": {"bar": "missed, with an error in a change of 4.1% among films, against a bar of 3.5% and 19% for predicting no change", "least_change_taken_as_resolved": "7%"}, "dielectric constant κ": {"bar": "missed, with an error in a change of 37% (45% among films), against a bar of 15% and 90% for predicting no change", "least_change_taken_as_resolved": "57%"}, "Tauc gap": {"bar": "missed, with an error in a change of 23%, against a bar of 9% and 39% for predicting no change", "least_change_taken_as_resolved": "26%"}, "mean bond length": {"bar": "missed, with an error in a change of 2.7% among films, against a bar of 2% and 22% for predicting no change", "least_change_taken_as_resolved": "4%"}, "mean coordination number": {"bar": "missed, with an error in a change of 13% (15% among films), against a bar of 10% and 69% for predicting no change", "least_change_taken_as_resolved": "17%"}}}, "atoms_in_the_cell": {"Al": 4, "Na": 6, "O": 61, "Si": 26}, "density_g_per_cm3": 2.475, "youngs_modulus_gpa": 73.28, "mean_coordination": 4.389, "mean_bond_length_angstrom": 1.843, "formation_energy_ev_per_atom": -2.961, "bulk_modulus_gpa": 49.089, "shear_modulus_gpa": 29.284, "failures": [], "structure_from_the_learned_potential": {"cubic_cell_side_angstrom": 10.974, "positions_angstrom": {"Al": [[6.329, 5.193, 5.774], [3.836, 3.203, 9.898], [7.834, 9.989, 4.1], [8.68, 3.824, 8.935]], "Na": [[3.3, 5.6, 6.0], [6.08, 7.544, 3.856], [2.67, 1.502, 2.96], [8.694, 2.247, 5.577], [3.852, 2.213, 6.168], [6.606, 5.608, 10.613]], "O": [[9.931, 5.878, 6.364], [6.294, 1.071, 1.59], [6.044, 9.804, 3.868], [1.491, 3.393, 1.718], [1.846, 10.09, 5.836], [5.458, 5.549, 1.817], [2.116, 9.047, 1.472], [10.556, 1.926, 2.836], [8.893, 6.597, 1.368], [10.901, 10.306, 0.775], [10.919, 8.433, 9.492], [0.907, 10.649, 3.113], [7.557, 0.065, 7.935], [6.41, 3.3, 2.941], [10.754, 1.926, 0.218], [10.025, 4.181, 1.429], [2.993, 4.759, 9.834], [6.058, 8.85, 7.846], [8.076, 2.248, 9.384], [6.035, 2.046, 7.764], [1.11, 1.064, 7.453], [4.353, 10.81, 5.775], [1.893, 2.509, 4.83], [3.563, 10.152, 3.316], [6.014, 0.597, 10.021], [5.27, 5.295, 4.334], [3.15, 10.54, 8.083], [4.338, 10.451, 0.814], [3.792, 8.38, 6.549], [1.573, 0.483, 10.004], [9.336, 10.519, 3.341], [0.07, 6.157, 10.902], [4.423, 8.007, 2.05], [10.664, 9.824, 7.181], [2.813, 5.87, 1.717], [7.482, 1.055, 4.064], [4.917, 1.318, 3.795], [3.798, 3.746, 2.792], [10.366, 3.88, 4.78], [3.148, 2.187, 8.642], [8.721, 4.966, 10.275], [1.257, 4.551, 6.446], [5.392, 3.914, 9.453], [4.558, 6.713, 10.772], [7.395, 4.416, 7.834], [10.007, 10.885, 9.456], [9.702, 6.274, 3.79], [8.101, 8.315, 3.27], [8.611, 8.779, 8.331], [4.352, 6.618, 8.266], [7.84, 9.548, 5.831], [2.26, 7.293, 9.839], [4.168, 2.099, 0.271], [5.981, 6.845, 6.227], [5.15, 4.182, 6.674], [10.679, 0.711, 5.252], [1.666, 4.948, 3.897], [0.584, 6.164, 8.319], [7.883, 4.762, 5.093], [10.184, 3.857, 8.068], [10.725, 8.227, 2.395]], "Si": [[9.318, 7.446, 2.73], [3.266, 9.915, 6.594], [0.677, 7.012, 9.671], [3.491, 6.264, 9.615], [5.185, 0.849, 0.417], [10.55, 0.489, 3.624], [4.803, 10.712, 4.216], [10.034, 9.473, 8.629], [5.269, 4.422, 3.004], [10.942, 5.063, 7.344], [6.958, 1.225, 8.857], [0.565, 10.929, 6.403], [2.382, 4.509, 2.511], [3.633, 9.438, 1.858], [10.911, 2.845, 1.548], [5.109, 7.683, 7.267], [0.059, 0.433, 10.594], [5.966, 3.662, 7.977], [6.392, 1.673, 3.097], [1.045, 3.816, 4.975], [9.412, 5.237, 4.968], [9.676, 5.474, 0.49], [4.245, 6.551, 1.367], [2.264, 0.861, 8.591], [0.633, 9.5, 1.971], [7.498, 9.523, 7.377]]}}, "structure_relaxed_by_dft": {"cubic_cell_side_angstrom": 10.941, "positions_angstrom": {"Al": [[6.317, 5.173, 5.766], [3.82, 3.195, 9.886], [7.812, 9.951, 4.091], [8.658, 3.816, 8.895]], "Na": [[3.298, 5.621, 5.914], [6.054, 7.528, 3.868], [2.673, 1.494, 2.925], [8.683, 2.236, 5.603], [3.819, 2.221, 6.162], [6.582, 5.573, 10.595]], "O": [[9.922, 5.857, 6.336], [6.31, 1.065, 1.59], [6.027, 9.789, 3.853], [1.48, 3.384, 1.702], [1.83, 10.054, 5.811], [5.462, 5.535, 1.807], [2.109, 9.026, 1.464], [10.502, 1.93, 2.819], [8.849, 6.596, 1.348], [10.849, 10.285, 0.781], [10.885, 8.413, 9.472], [0.903, 10.632, 3.107], [7.546, 0.068, 7.89], [6.42, 3.3, 2.93], [10.701, 1.938, 0.201], [9.975, 4.183, 1.435], [2.975, 4.747, 9.827], [6.016, 8.842, 7.827], [8.052, 2.247, 9.347], [6.004, 2.034, 7.737], [1.105, 1.063, 7.432], [4.337, 10.794, 5.772], [1.892, 2.466, 4.803], [3.542, 10.134, 3.322], [6.004, 0.583, 9.99], [5.254, 5.287, 4.326], [3.131, 10.489, 8.068], [4.342, 10.42, 0.824], [3.775, 8.346, 6.503], [1.555, 0.474, 9.981], [9.302, 10.483, 3.317], [0.081, 6.141, 10.883], [4.417, 7.988, 2.065], [10.616, 9.793, 7.159], [2.812, 5.857, 1.705], [7.481, 1.059, 4.079], [4.916, 1.332, 3.786], [3.799, 3.727, 2.767], [10.346, 3.849, 4.767], [3.149, 2.174, 8.629], [8.7, 4.963, 10.224], [1.279, 4.519, 6.43], [5.374, 3.908, 9.433], [4.558, 6.705, 10.735], [7.368, 4.404, 7.795], [9.947, 10.858, 9.427], [9.681, 6.234, 3.759], [8.07, 8.283, 3.27], [8.568, 8.735, 8.318], [4.332, 6.591, 8.231], [7.813, 9.491, 5.81], [2.262, 7.293, 9.812], [4.169, 2.096, 0.288], [5.98, 6.829, 6.213], [5.117, 4.173, 6.653], [10.626, 0.718, 5.241], [1.68, 4.922, 3.891], [0.592, 6.141, 8.301], [7.862, 4.73, 5.079], [10.163, 3.827, 8.033], [10.699, 8.197, 2.401]], "Si": [[9.286, 7.42, 2.72], [3.249, 9.882, 6.571], [0.682, 6.997, 9.649], [3.48, 6.249, 9.586], [5.19, 0.844, 0.425], [10.506, 0.498, 3.611], [4.788, 10.697, 4.213], [9.989, 9.441, 8.608], [5.267, 4.409, 2.996], [10.929, 5.038, 7.321], [6.94, 1.215, 8.824], [0.552, 10.897, 6.383], [2.382, 4.492, 2.495], [3.622, 9.418, 1.865], [10.862, 2.847, 1.536], [5.089, 7.661, 7.242], [0.035, 0.438, 10.561], [5.937, 3.649, 7.953], [6.4, 1.674, 3.095], [1.056, 3.783, 4.962], [9.391, 5.206, 4.946], [9.641, 5.47, 0.483], [4.247, 6.54, 1.363], [2.256, 0.852, 8.575], [0.625, 9.477, 1.969], [7.467, 9.485, 7.354]]}}, "run_times": ["melt and quench on the learned potential PET-MAD-S 1.6, 6 runs (97 to 103 atoms): 6,560 to 7,535 s each on 4 vCPUs (AMD EPYC).", "r²SCAN+rVV10 relaxation in VASP, 6 runs (97 to 103 atoms): 389 to 2,500 s each on 16 vCPUs (AMD EPYC, Intel Xeon).", "r²SCAN response to a field in VASP, 4 runs (99 to 103 atoms): 1,101 to 1,928 s each on 16 vCPUs (AMD EPYC).", "r²SCAN response to a field in VASP (again, by damped steps, as the Born charges had missed their sum rule), 3 runs (99 to 101 atoms): 1,302 to 2,018 s each on 16 vCPUs (AMD EPYC, Intel Xeon).", "r²SCAN+rVV10 force constants in VASP, 4 runs (99 to 103 atoms): 802 to 1,785 s each on 16 vCPUs (AMD EPYC, Intel Xeon).", "r²SCAN+rVV10 elastic constants in VASP, 6 runs (97 to 103 atoms): 1,304 to 3,002 s each on 16 vCPUs (AMD EPYC, Intel Xeon).", "HSE06 levels in VASP, 4 runs (99 to 103 atoms): 136 to 194 s each on 16 vCPUs (AMD EPYC, Intel Xeon).", "r²SCAN optical spectrum in VASP, 4 runs (99 to 103 atoms): 485 to 840 s each on 16 vCPUs (AMD EPYC)."]}